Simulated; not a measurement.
{"formula": "BiIrTe", "space_group": "P2_13", "property": "Seebeck coefficient against doping and temperature", "of": {"carriers": "holes"}, "method": {"name": "Boltzmann equation at a constant relaxation time, on r²SCAN's bands with spin–orbit coupling", "program": "The DFT code and BoltzTraP2 26.3.1", "known_error": "In our tests on 18 doped crystals with gaps under 1 eV in r²SCAN, it missed 76 measured coefficients by 24 μV/K in the median, and nine in ten by under 100."}, "notes": ["BoltzTraP2 interpolated the bands from 279 k-points that symmetry leaves distinct, and misses further points near the edges by about 3 meV.", "Each mass is that of one parabolic band with as many holes and the same conductivity or Seebeck coefficient. Those are of the holes alone, and count the undoped crystal's own among them.", "While one sign of carrier conducts, the coefficient depends on how the relaxation time changes with energy, and not on its length. The second set of values has scattering in proportion to the density of states, which in doped crystals missed measurements by more, nearly always falling short, and sometimes had the wrong sign.", "The highest power factor is sought among the dopings of 10¹⁷ to 10²¹ per cm³ that give the coefficient the carriers' own sign, and leave the Fermi level within 0.5 eV of the gap.", "Doping only moves the Fermi level in the static crystal's bands, which is crude at 10²¹ per cm³. Phonon drag and polarons are left out, and whether the crystal can be so doped or so heated isn't calculated.", "The remaining notes are on the crystal's structure and ground state.", "With spin–orbit coupling a gap in r²SCAN is usually too narrow, so it needn't be nearer the real one than the gap without."], "caution": "Some of these results are doubtful; see the notes after them.", "values": {"net_doping_per_cm3": [1e+18, 1e+19, 1e+20, 1e+21], "seebeck_coefficient_microvolt_per_K": {"300 K": [506, 311, 138, 48], "600 K": [432, 414, 229, 86], "900 K": [49, 239, 280, 116]}, "seebeck_coefficient_with_scattering_by_density_of_states_microvolt_per_K": {"300 K": [444, 250, 81, -1], "600 K": [389, 337, 150, 13], "900 K": [116, 236, 201, 40]}, "conductivity_over_relaxation_time_1e18_per_ohm_m_s": {"300 K": [0.083, 0.83, 7.6, 45], "600 K": [0.09, 0.64, 6.0, 40], "900 K": [0.69, 0.85, 4.6, 33]}, "undoped_seebeck_coefficient_microvolt_per_K": {"300 K": 142, "600 K": 89, "900 K": 21}, "undoped_seebeck_coefficient_with_scattering_by_density_of_states_microvolt_per_K": {"300 K": -43, "600 K": 124, "900 K": 97}, "undoped_conductivity_over_relaxation_time_1e18_per_ohm_m_s": {"300 K": 8.4e-05, "600 K": 0.059, "900 K": 0.68}, "undoped_carriers_of_each_sign_per_cm3": {"300 K": 560000000000000.0, "600 K": 5.3e+17, "900 K": 7.8e+18}, "fermi_level_below_the_valence_band_top_eV": {"300 K": [-0.09, -0.03, 0.06, 0.21], "600 K": [-0.23, -0.12, 0.01, 0.19], "900 K": [-0.27, -0.22, -0.07, 0.16]}, "conductivity_mass_in_electron_masses": {"300 K": [0.34, 0.34, 0.37, 0.62], "600 K": [0.44, 0.44, 0.47, 0.71], "900 K": [0.59, 0.59, 0.61, 0.85]}, "seebeck_mass_in_electron_masses": {"300 K": [1.1, 1.1, 1.2, 1.6], "600 K": [1.3, 1.3, 1.3, 1.5], "900 K": [1.4, 1.4, 1.4, 1.4]}, "highest_power_factor_over_relaxation_time_1e10_W_per_m_K2_s": {"300 K": 14, "600 K": 37, "900 K": 52}, "doping_at_that_power_factor_per_cm3": {"300 K": 1e+20, "600 K": 3e+20, "900 K": 4e+20}, "seebeck_coefficient_at_that_power_factor_microvolt_per_K": {"300 K": 129, "600 K": 150, "900 K": 171}, "gap_of_these_bands_eV": 0.56}, "structure": {"cell": {"a": 6.568}, "sites": [["Bi", "4a", 0.3688, 0.3688, 0.3688], ["Ir", "4a", 0.0067, 0.0067, 0.0067], ["Te", "4a", 0.6254, 0.6254, 0.6254]], "relaxed_in": "r²SCAN", "starting_structure": "a calculated one from the Alexandria database"}, "ground_state": {"method": "r²SCAN", "program": "dft", "energy_above_hull_meV_per_atom": 0, "magnetic_order": "none"}, "notes_on_the_results": {"notes": ["The undoped crystal's own electrons and holes change the coefficient by 10 μV/K or more up to 10¹⁸ per cm³ at 600 K and up to 10¹⁹ at 900 K, and the second set's often at heavier doping and lower temperature too. Those values hang on the gap, and on giving electrons and holes the same relaxation time. r²SCAN usually makes a gap too narrow. HSE06 gives these bands a gap of 0.86 eV.", "The bands have a gap of 0.56 eV, against a gap of 0.66 eV without spin–orbit coupling.", "Within 0.3 eV of their top, the valence bands have maxima at a point near k = (0.35, 0, 0.32) (12 valleys, in one spin–orbit branch), at a point near k = (0.25, 0, 0) (6 valleys, in one spin–orbit branch, 0.16 eV lower) and at a point near k = (0.33, 0, 0.32) (12 valleys, in one spin–orbit branch, 0.23 eV lower). Here k is in the reciprocal axes of the conventional cell. Valleys with a barrier of under 15 meV between them count as one. Where the coupling parts the spins, a valley that is named for a point may lie beside it.", "The undoped values hang on the gap, and the coefficient above all on the assumption that electrons and holes have the same relaxation time. At 300 K the two sets disagree even in its sign, so the bands alone don't settle it. At 300 K they hold only for a perfect crystal, since a real one's defects can outnumber so few carriers. At 300 K the coefficient can be tens of μV/K off, since the sums count no state over 18 kT from the Fermi level.", "The remaining notes are on the crystal's structure and ground state.", "Without spin–orbit coupling, a narrow gap in r²SCAN of a compound of Sb, Te, Hg or Tl can be too wide as well as too narrow."]}, "run_times": {"this_property": ["r²SCAN+SOC single point with band energies, 4 runs (12 atoms, 5×5×5 k-mesh): from 23 s (bands at 15 k-points) to 99 s (bands at 178 k-points) on 16 vCPUs (AMD EPYC), summing to 3.8 min.", "BoltzTraP2, band interpolation and Boltzmann transport (12 atoms, 18 bands, 279 irreducible k-points): 7 s on 4 vCPUs (Intel Xeon).", "BoltzTraP2, band interpolation and search for valleys (12 atoms, 18 bands, 279 irreducible k-points): 6 s on 4 vCPUs (Intel Xeon).", "Together these used 61 vCPU-minutes."]}}